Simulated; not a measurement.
{"film": "ScSi", "face": "ScSi(010)", "precursor": "ScCp2Cl", "co_reactants": ["Si3H8"], "abbreviations": {"CpH": "cyclopentadiene, C5H6", "Cp": "cyclopentadienyl, C5H5"}, "about": "A calculated cycle of thermal atomic layer deposition (ALD), in growth on one face of the film itself, so it says nothing of nucleation on another material. Its values are calculated, and use a measurement only where they say so. The precursor and the process may never have been tried, and volatility wasn't calculated. * marks an adsorbed species, (g) a gas and (s) a solid. Formulas show which atoms are joined, and no multiple bonds.", "caveat": "In rev-vdW-DF2's tests of this slab with Cl, CO and an adatom, a finer k-mesh than the energies' moved an energy of adsorption by up to 0.01 eV (0.6%), a wider cell (where the site was the same) by 0.007 eV (0.3%), and more held layers by 0.02 eV (1.1%), where the percentages are of those energies' mean size. Its low work function can bring the program's warning of density in the vacuum, but 7.5 Å more vacuum moved the energies of HN(CH₃)₂, CH₃ and Br by at most 0.001 eV (0.1% of their binding).", "series": ["Thermal ALD on ScSi(010) with Si3H8, in which the metal's precursor changes", "Thermal ALD on ScSi(010) from ScCp2Cl, in which the co-reactant changes", "Thermal ALD from ScCp2Cl and Si3H8, in which the film or its face changes"], "conditions": "ScCp2Cl at 10 Pa for 2 s, then Si3H8 at 100 Pa for 10 s, each followed by 5 s in vacuum. Single ScCp2Cl units are in equilibrium with larger molecules, which are taken to land as such units with no barrier.", "method": {"slab": "The slab was cut from the crystal at rev-vdW-DF2's lattice (a = 3.975, b = 9.870, c = 3.658 Å), and is 7.6 Å thick, with its lowest 50% of atoms held and Sc and Si outermost. In rev-vdW-DF2 it had the lowest surface energy of 26 endings of 9 low-index faces that aren't polar, each in its smallest cell, at chemical potentials midway between those of the film's equilibria with its two neighbouring solids.", "dft": "Plane-wave PAW DFT in our DFT code. Each adsorbed fragment and each step was calculated alone on a slab about 11 to 14 Å wide. Learned potentials proposed poses and paths, and rev-vdW-DF2 gave the structures and the adsorbates' harmonic vibrations. r²SCAN+rVV10, optB88-vdW and RPBE are single points on those. optB88-vdW is close kin to rev-vdW-DF2, so their agreement shows little. RPBE has no dispersion, and can leave a molecule unbound on those structures, which acts as a false barrier to its landing, so its kinetics means little for bulky precursors.", "network": "The steps were listed by rule: the loss of each ligand, the scissions of small fragments, chosen transfers of H and of ligands, and the ways to volatile products. A step outside that list may be faster. A metal complex or silane that any of our cycles doses is taken only in the pose in which it lands, even where a step makes it on the face. Some have a form that is lower by 0.2 to about 2 eV, so such a step can be far too slow. A larger ligand breaks down only by the one or two routes that a rough search with the learned potential PET-MAD found easiest, and takes H in one order. That choice matters: for one Ru precursor, adding other cycles' carbon fragments cut the growth 7 to 600 times, and the precursor's own deposition thousands of times.", "rates": "Harmonic transition-state theory, on the adsorbates' own modes less a saddle's lowest, with those under 50 cm⁻¹ raised to that, and ideal gases with their full entropy. There's no tunnelling, and equivalent paths count once. Diffusion and a molecule's landing in its adsorbed state are assumed to have no barrier. An atom joins or leaves a solid, with no barrier, as a bare adatom. On a flat face a lone one usually lies well above the solid, so the last ligand may leave more easily at a real step or island. A metal atom can also do so with one of the face's O, as at a kink, and in a further run with one halogen. Either can give etching, which may or may not be real. Where DFT's layers of a compound film's own elements, or of Al or Zn, gather into islands, atoms also pass straight between those and the solids, which can speed etching as well as growth, though a step's values are a lone adatom's. Other atoms first have to leave theirs.", "simulation": "Our own mean-field rate equations, with 15 sites a nm² and nothing fitted to measurements, ran from the clean face for up to 100 cycles. Residues can go on building up for thousands, so even a growth that isn't marked as still changing may later fall, or stop. By-products never return, one with a metal, Si or B but no C or H leaves no faster than its vapour pressure in that functional allows (where it isn't also a reactant, and the calculated solids and 100 Pa of O2 can make it up; RPBE's is often many powers of ten above the others', and can give false etching), and the face keeps its structure. In a cycle, residues stay on top and block the face, and a solid that their chemical potentials favour is only noted. The precursor was also run by itself, on the steps that all its cycles on this face share, and once more with its metal's carbides, nitrides, oxides and phosphides free to grow and one atomic layer of the film within reach. Any carbon of its own can also become graphite, with no barrier, in a third such run, and in no other. In those three its own O, and its N except on a nitride, are crowded as its other fragments are. No other solid has a surface of its own, so the model can miss the growth of an oxide that ends a real window. The cycles ended sooner only where they repeated exactly, or were very slow to integrate. Any others are marked as still changing if their deposit varied by over 5% plus 0.005 atoms a nm² in the last 30, unless they swing. A swing's mean can depend on the time steps. The metal and each calculated compound of the film's two elements can grow, with no barrier to nucleation or to mixing, though a bare metal atom reaches a compound only through its pure solid, and one atomic layer of the earlier film can react in each cycle, or in the whole of a reactant's run by itself. Many windows rest on that depth. Si or B that nothing takes up stays adsorbed, so its dose limits itself by assumption. Bare foreign adatoms that are under 1e-20 a site name no solid, unless the face also holds islands of them, or bare carbon chains.", "crowding": "A fragment's binding weakens as in DFT's layers of it, or of one with the same two or more atoms other than H, and steeply beyond the densest, which a small cell can make too sharp for a large ligand. Any other, and NH3, is raised by the layer's spreading pressure times its van der Waals footprint, and if it's volatile by at most its binding. Any attraction in DFT's layers is left out, unless single atoms gather into islands. A gas with a calculated vapour pressure counts as volatile above 1e-4 Pa, a sharp switch that can itself start or stop the growth. Only this cycle's own layers lend their curves, so another cycle on this face may crowd the same fragment differently. A molecule that may lie on top of the layer takes almost no room, so one that evaporates slowly can pile up past a layer. A metal complex's saddle is raised as its reactants are, and any other by the mean of its two sides. There are no hydrogen bonds between unlike species, so NH3 and H2O are hindered too much. In 5678 of our rev-vdW-DF2 calculations of a fragment or a saddle in a layer of another, made after this rule was chosen, the mean rise was 0.52 eV, and 0.80 eV by this rule, whose mean error was 0.50 eV (77% of the rises' mean size). 40% of those layers were of O, CO, Cl or F, and 75% on pure metals. A full layer can jam, since a step's products need their whole size in it, which can give a false lack of growth. Growth can be very sensitive to those sizes: making one residue 7% smaller cut one cycle's a hundredfold, and giving fragments that differ only in H their own sizes, in place of one, moved some onsets by over 200 K, in several functionals alike. The model also assumes that H crowds only H, that bare metal atoms crowd only each other, that a co-reactant's own O, N, halogen, Si, B, Al or Zn species crowd only each other (but for O beside a halide or oxide precursor), and that all the rest crowd each other. In DFT's layers those groups do crowd each other. The assumption stands in for a real layer's defects and for reactions on top of it, so the groups' amounts can add up to more than a real face holds. One further run has a single group. Where a layer was calculated in two cells, and its lone fragment binds more strongly in the wider one than in the narrower, that gain is left out, as is any smaller repulsion."}, "checks_against_measurements": ["This model missed our pass mark against published processes (70% of each outcome right, and temperatures within 50 K, better than guessing their median and 75% in order). So did an earlier version, whose cases guided its changes. It ran at its own doses, on flat faces, and is fitted to no case, but wasn't built blind to any. Growth counted, self-limited or not, at any temperature that the paper tried, unless one foreign solid stayed favoured. The figures are rev-vdW-DF2's. Its new cases are too few for a pass. Of 6 processes that grew the metal, it grew it in 3, but all of those are just old cases with one more dose. In 6 that grew an oxide or a nitride, it grew no metal, but nothing else either. For 7 precursors, its temperatures of decomposition were a mean 219 K from the published ones (42% of the absolute temperature; +162 K with its sign), or 120 K (23%; +40 K) if their carbon can become graphite, against 85 K for guessing their median. Many of the published ones are only upper bounds, and one is disputed. On the old cases, which are no test of the changes, it grew the metal in 19 of the 24 that did (RPBE in 4, and rev-vdW-DF2 in 2 if every adsorbate crowds every other), and wrongly in 3 of the 11 that didn't. It was off by 78 K (16%; +58 K) in 18 lowest reported temperatures of growth, against 47 K for guessing, and by 267 K (50%; +255 K) in 8 of decomposition, or 126 K (24%; +37 K) with graphite, against 86 K. Temperatures outside 50 to 650 °C count as those ends, and without graphite 9 of the 15 precursors didn't decompose below 650 °C. Most of the processes that grew the metal burn the ligands of Ru, Rh or Ir, and none confirms the model's growth from a chloride, or of a silicide or an aluminide.", "The model also missed our pass mark on published processes for Co, Cu, Ni, Pt, W and four nitrides, with no silicide or aluminide among them. They were listed beforehand, but the model was then changed after runs on closely related cycles, and a few weren't calculated. In rev-vdW-DF2 it grew the metal in 13 of 15 that did (7 if every adsorbate crowds every other, and 4 in RPBE), though two of those were only a Cu precursor's own decomposition. The count stayed at 13 until more of nitrogen's steps were added, which made it 14, but that came after these results had been seen, so the gain is no test. It grew the metal in just 2 of 12 more that had been set aside as poorer tests. It grew a conducting nitride in 2 of 10 that did, and only from 450 °C. Of 28 that gave an oxide, another nitride or nothing, it wrongly grew the conductor in 11 (4 with that crowding), and nothing in 14. With O₂ or O₃ as the only co-reactant, all 12 processes of Co, Cu, Ni and W really gave oxides, but it gave the metal in 7. It was off by a mean 122 K (23% of the absolute temperature; +89 K with its sign) in 11 lowest reported temperatures of growth, most of all on the nitrides, against 79 K for guessing their median. In 11 temperatures of decomposition, many only bounds and none on Cu or Ni, it was off by 264 K (51%; +264 K), or 135 K (26%; +84 K) with graphite, against 66 K. Those figures count as 650 °C the 2 that didn't grow below that, and the 7 that didn't decompose (1 with graphite).", "Against the tabulated enthalpies of 26 whole reactions of 12 precursors (halides, carbonyls and RuO₄), for each molecule of precursor, the mean absolute error was 1.57 eV (47% of the mean size) in rev-vdW-DF2, 1.59 (47%) in r²SCAN+rVV10, 1.94 (57%) in optB88-vdW and 1.76 (52%) in RPBE. Every one was too far uphill in every method, so the methods' spread doesn't show this error. VASP repeated three of them in all but RPBE, and was a further 0.05 to 0.36 eV uphill (2% to 13% of the error). In rev-vdW-DF2, 93 differences between them of over 0.3 eV (5.1 on average) were 15% off, and 95% had the right sign. So rev-vdW-DF2 missed our pass mark (0.5 eV and 15%). For 3 that burn two precursors' ligands, the mean absolute error was 5.53 eV (8.9% of the mean size) in rev-vdW-DF2, 4.46 (7.1%) in r²SCAN+rVV10, 5.67 (9.1%) in optB88-vdW and 4.88 (7.8%) in RPBE. So rev-vdW-DF2 missed our pass mark (the same).", "Against 15 barriers of small molecules on Ru, Rh, Ir and NiAl, derived from measurements (three are those of functionals that match molecular beams, one of them RPBE), the mean absolute error was 0.41 eV (46% of the mean size) in rev-vdW-DF2, 0.50 (55%) in r²SCAN+rVV10, 0.35 (39%) in optB88-vdW and 0.16 (18%) in RPBE. On average rev-vdW-DF2 put the 7 from the gas 0.56 eV (77%) too low, the 5 splittings on the surface 0.29 eV (31%) too low and the 3 recombinations 0.28 eV (22%) too high. In rev-vdW-DF2, 29 differences between them of over 0.2 eV (0.87 on average) were 58% off, and 86% had the right sign. So rev-vdW-DF2 missed our pass mark (0.2 eV and 25%, with differences under 50% off and 85% right in sign). RPBE met it. Trends between faces are barely tested. No measured case had a halogen, a precursor or a large ligand, or was on Mo or a silicide.", "Against 9 binding energies of H, O and small molecules on Ru, Rh and Ir, derived from measurements, the mean absolute error was 0.33 eV (29% of the mean size) in rev-vdW-DF2, 0.49 (43%) in r²SCAN+rVV10, 0.33 (29%) in optB88-vdW and 0.29 (25%) in RPBE. In rev-vdW-DF2, all of them were too strong. RPBE's error is mostly that of NH₃ and two alkanes, which it binds too weakly or not at all. In rev-vdW-DF2, 7 differences between them of over 0.2 eV (0.61 on average) were 25% off, and 100% had the right sign. So rev-vdW-DF2 missed our pass mark (0.2 eV and 25%, with differences under 50% off and 85% right in sign). Trends between faces are barely tested. No measured case had a halogen, a precursor or a large ligand, or was on Mo or a compound."], "this_network": {"fragments": 76, "steps": {"with a saddle": 90, "with no saddle on their lowest proposed path": 7, "with an estimated top": 6, "dropped, since a fragment of theirs falls apart by itself": 4, "left out for want of a value": 3}, "layers": 13, "left_out": ["ScCp2Cl* + H* → ScCp2* + HCl*", "SiCl* + H* → HCl* + Si*", "SiHCl* → SiCl* + H*"]}, "how_steps_are_given": "Each functional's list is the reaction energy and the barrier (electronic, in eV), and log10 of the rate constant per second at 200, 300 and 400 °C. All are for the bare face, and count from reactants that lie apart, so crowding changes them. A rate is the constant times each reactant's coverage, and a landing's is for one site at its dose's pressure. The bonds and the prefactor are rev-vdW-DF2's, and the prefactor goes with the electronic barrier at 300 °C. The lists of fastest steps rank only scissions, chosen transfers and desorption, and not additions or most other reverse steps, which may be faster.", "cycle": {"simulation": "rev-vdW-DF2's at 400 °C", "outcome": "no growth of ScSi, with solid C favoured", "route": "A closed route for one unit of film, which doesn't run at any useful rate. It's pieced together from the commonest steps in any of that simulation's cycles, with a preference for taking up a co-reactant and for ordinary by-products.", "net": {"reaction": "ScCp2Cl(g) + 5/14 Si3H8(g) → ScSi(s) + 2 CpH(g) + 1/14 SiCl2(g) + 6/7 HCl(g)", "electronic energy, and free energy at 200, 300 and 400 °C with each gas at 1 bar, in eV": {"rev-vdW-DF2": [2.34, 1.4, 1.19, 1.0], "r²SCAN+rVV10": [2.66, 1.71, 1.51, 1.32], "optB88-vdW": [2.56, 1.62, 1.41, 1.22], "RPBE": [2.16, 1.21, 1.01, 0.82]}, "agreement": "The functionals agree on the sign at 300 °C, where they differ by up to 0.50 eV, or 39% of its mean size.", "by_other_methods": {"about": "Enthalpy at 298 K, partly from measurement. The gases and the solid's free atoms are in each method, in Gaussians, with rev-vdW-DF2's vibrations. The atoms condense by their elements' measured enthalpies of sublimation (CRC Handbook, 2000), and a compound forms from its elements in rev-vdW-DF2. It has no spin–orbit coupling, whose lowering of a heavy atom would put deposition further downhill. No rate or simulation uses it. Against the tabulated enthalpies of 12 reductions of gaseous halides and oxides by H₂, the mean absolute error was 0.46 eV (20% of the mean size) in ωB97M-V, 0.55 (23%) in ωB97M(2) and 0.35 (15%) in CCSD(T). So ωB97M-V missed our pass mark (0.5 eV and 15%). On the 26 reactions by which the slabs' methods were checked, the mean absolute error was 0.72 eV (21% of the mean size) in ωB97M-V, 0.85 (25%) in ωB97M(2) and 0.32 (9.4%) in CCSD(T). On the 3 that burn ligands, the mean absolute error was 1.68 eV (2.7% of the mean size) in ωB97M-V, 1.68 (2.7%) in ωB97M(2) and 0.32 (2.1%) in CCSD(T) (on the 1 that gave a value). No scored case had Rh or Ir.", "enthalpy_at_25_°C_eV": {"CCSD(T)": 2.55, "ωB97M-V": 2.34, "ωB97M(2)": 2.46}}}, "doses": [{"dose": "ScCp2Cl", "sum": "ScCp2Cl(g) + 15/14 Si* → ScSi(s) + 3/2 CpH(g) + 1/2 cyclo[CCCCHCH]* + 1/14 SiCl2(g) + 6/7 Cl*", "steps": [{"step": "ScCp2Cl(g) → ScCp2Cl*", "rev-vdW-DF2": [-2.46, 0.0, 2.9, 3.7, 3.7], "r²SCAN+rVV10": [-2.55, 0.0, 2.2, 3.5, 3.7], "optB88-vdW": [-2.58, 0.0, 2.3, 3.5, 3.7], "RPBE": [-0.65, 0.0, 3.7, 3.7, 3.2]}, {"step": "ScCp2Cl* → ScCpCl* + (Cp)*", "times": "3/2", "note": "Its top is the highest of several saddles.", "rev-vdW-DF2": [-0.01, 0.37, 9.8, 10.4, 10.9], "r²SCAN+rVV10": [-0.04, 0.37, 9.7, 10.3, 10.8], "optB88-vdW": [-0.04, 0.32, 10.3, 10.8, 11.2], "RPBE": [-0.26, 0.25, 10.9, 11.4, 11.7], "bonds_at_the_saddle": "Sc–C 2.54 Å", "log10_prefactor": 13.6}, {"step": "ScCpCl* → Sc(Cp)* + Cl*", "rev-vdW-DF2": [0.78, 0.86, 3.7, 5.4, 6.5], "r²SCAN+rVV10": [0.78, 0.85, 3.8, 5.4, 6.6], "optB88-vdW": [0.78, 0.85, 3.9, 5.5, 6.6], "RPBE": [0.68, 0.68, 6.1, 7.4, 8.2], "bonds_at_the_saddle": "Sc–Cl 3.87 Å", "log10_prefactor": 13.0}, {"step": "Sc(Cp)* → Sc(cyclo[CCHCHCHCH])* + H*", "rev-vdW-DF2": [-0.16, 0.82, 5.8, 7.0, 7.9], "r²SCAN+rVV10": [-0.2, 0.93, 4.6, 6.1, 7.1], "optB88-vdW": [-0.19, 0.86, 5.4, 6.7, 7.6], "RPBE": [0.0, 0.94, 4.5, 6.0, 7.0], "bonds_at_the_saddle": "C–H 1.70 Å", "log10_prefactor": 14.2}, {"step": "Sc(cyclo[CCHCHCHCH])* → Sc* + cyclo[CCHCHCHCH]*", "note": "Its top is the highest of several saddles.", "rev-vdW-DF2": [1.41, 1.74, -5.9, -2.7, -0.4], "r²SCAN+rVV10": [1.65, 2.02, -8.8, -5.1, -2.4], "optB88-vdW": [1.35, 1.67, -5.1, -2.0, 0.2], "RPBE": [1.32, 1.77, -6.2, -2.9, -0.6], "bonds_at_the_saddle": "Sc–C 3.93 Å", "log10_prefactor": 12.6}, {"step": "ScCpCl* + cyclo[CCHCHCHCH]* → Sc(cyclo[CCHCHCHCH])CpCl*", "times": "1/2", "note": "Its top is the highest of several saddles.", "rev-vdW-DF2": [-0.98, 0.26, 9.8, 10.3, 10.6], "r²SCAN+rVV10": [-1.0, 0.41, 8.2, 8.9, 9.5], "optB88-vdW": [-0.93, 0.25, 9.9, 10.4, 10.7], "RPBE": [-0.63, 0.34, 9.0, 9.6, 10.1], "bonds_at_the_saddle": "Sc–C 3.30 Å", "log10_prefactor": 12.6}, {"step": "cyclo[CCHCHCHCH]* → cyclo[CCCHCHCH]* + H*", "times": "1/2", "rev-vdW-DF2": [0.13, 1.21, 2.5, 4.4, 5.8], "r²SCAN+rVV10": [0.09, 1.25, 2.1, 4.1, 5.5], "optB88-vdW": [0.15, 1.26, 2.0, 4.0, 5.4], "RPBE": [0.4, 1.56, -1.2, 1.3, 3.1], "bonds_at_the_saddle": "C–H 1.82 Å", "log10_prefactor": 15.0}, {"step": "cyclo[CCCHCHCH]* → cyclo[CCCCHCH]* + H*", "times": "1/2", "rev-vdW-DF2": [0.27, 1.38, -0.9, 1.5, 3.1], "r²SCAN+rVV10": [0.25, 1.43, -1.4, 1.0, 2.8], "optB88-vdW": [0.2, 1.38, -0.9, 1.5, 3.1], "RPBE": [0.27, 1.43, -1.4, 1.0, 2.7], "bonds_at_the_saddle": "C–H 1.66 Å", "log10_prefactor": 13.6}, {"step": "Sc(cyclo[CCHCHCHCH])CpCl* + H* → ScCp2Cl*", "times": "1/2", "rev-vdW-DF2": [0.56, 1.2, 0.9, 3.1, 4.6], "r²SCAN+rVV10": [0.61, 1.27, 0.1, 2.4, 4.1], "optB88-vdW": [0.59, 1.25, 0.3, 2.6, 4.3], "RPBE": [0.43, 1.16, 1.3, 3.4, 4.9], "bonds_at_the_saddle": "C–H 1.62 Å", "log10_prefactor": 13.6}, {"step": "(Cp)* + H* → CpH*", "times": "3/2", "rev-vdW-DF2": [0.98, 1.2, 0.1, 2.3, 3.9], "r²SCAN+rVV10": [1.05, 1.3, -1.0, 1.4, 3.1], "optB88-vdW": [1.03, 1.28, -0.8, 1.6, 3.3], "RPBE": [1.17, 1.3, -1.0, 1.5, 3.2], "bonds_at_the_saddle": "C–H 1.38 Å", "log10_prefactor": 12.9}, {"step": "CpH* → CpH(g)", "times": "3/2", "rev-vdW-DF2": [1.43, 1.43, 1.7, 4.3, 6.1], "r²SCAN+rVV10": [1.5, 1.5, 0.9, 3.7, 5.6], "optB88-vdW": [1.49, 1.49, 1.0, 3.8, 5.7], "RPBE": [0.31, 0.31, 13.0, 13.1, 13.1], "log10_prefactor": 16.9}, {"step": "Cl* + Si* → SiCl*", "times": "1/14", "rev-vdW-DF2": [1.16, 1.19, -0.1, 2.1, 3.6], "r²SCAN+rVV10": [1.39, 1.39, -2.0, 0.5, 2.3], "optB88-vdW": [1.19, 1.19, -0.2, 2.0, 3.6], "RPBE": [1.32, 1.32, -1.2, 1.2, 2.9], "bonds_at_the_saddle": "Si–Cl 3.17 Å", "log10_prefactor": 12.5}, {"step": "SiCl* + Cl* → SiCl2*", "times": "1/14", "rev-vdW-DF2": [1.14, 1.16, 0.0, 2.2, 3.7], "r²SCAN+rVV10": [1.32, 1.34, -1.8, 0.7, 2.4], "optB88-vdW": [1.2, 1.21, -0.4, 1.8, 3.4], "RPBE": [1.27, 1.27, -1.0, 1.3, 3.0], "bonds_at_the_saddle": "Si–Cl 2.60 Å", "log10_prefactor": 12.4}, {"step": "SiCl2* → SiCl2(g)", "times": "1/14", "rev-vdW-DF2": [3.24, 3.24, -17.0, -11.2, -7.1], "r²SCAN+rVV10": [3.43, 3.43, -19.1, -12.9, -8.6], "optB88-vdW": [3.29, 3.29, -17.5, -11.6, -7.5], "RPBE": [2.38, 2.38, -7.9, -3.7, -0.7], "log10_prefactor": 17.3}, {"step": "Sc* → Sc(s)", "reaction_energy_eV": {"rev-vdW-DF2": -1.38, "r²SCAN+rVV10": -1.45, "optB88-vdW": -1.35, "RPBE": -1.39}}, {"step": "Sc(s) + Si* → ScSi(s)", "reaction_energy_eV": {"rev-vdW-DF2": -1.31, "r²SCAN+rVV10": -1.31, "optB88-vdW": -1.24, "RPBE": -1.1}}]}, {"dose": "Si3H8", "sum": "5/14 Si3H8(g) + 1/2 cyclo[CCCCHCH]* + 6/7 Cl* → 1/2 CpH(g) + 6/7 HCl(g) + 15/14 Si*", "steps": [{"step": "Si3H8(g) → Si3H8*", "times": "5/14", "rev-vdW-DF2": [-2.28, 0.0, 4.9, 4.9, 4.8], "r²SCAN+rVV10": [-2.36, 0.0, 4.9, 4.9, 4.8], "optB88-vdW": [-2.22, 0.0, 4.9, 4.9, 4.8], "RPBE": [-0.95, 0.0, 4.9, 4.9, 4.8]}, {"step": "Si3H8* → SiH3SiH2* + SiH3*, with no saddle by assumption", "times": "5/14", "note": "Many starts of Si3H8* fell apart as they relaxed on the learned potential PET-MAD, so the simulation lets it split and rejoin with no saddle, beside any path that has one. DFT didn't test that.", "reaction_energy_eV": {"rev-vdW-DF2": -0.55, "r²SCAN+rVV10": -0.57, "optB88-vdW": -0.7, "RPBE": -0.82}}, {"step": "SiH3SiH2* → SiH2* + SiH3*", "times": "5/14", "rev-vdW-DF2": [-0.04, 0.67, 6.1, 7.1, 7.9], "r²SCAN+rVV10": [-0.05, 0.7, 5.7, 6.9, 7.7], "optB88-vdW": [0.02, 0.8, 4.6, 6.0, 6.9], "RPBE": [-0.07, 0.84, 4.2, 5.6, 6.6], "bonds_at_the_saddle": "Si–Si 2.65 Å", "log10_prefactor": 13.0}, {"step": "SiH3* → SiH2* + H*", "times": "5/7", "rev-vdW-DF2": [-0.17, 0.23, 10.7, 10.9, 11.1], "r²SCAN+rVV10": [-0.18, 0.24, 10.5, 10.8, 11.0], "optB88-vdW": [-0.1, 0.31, 9.8, 10.2, 10.5], "RPBE": [-0.03, 0.41, 8.7, 9.3, 9.7], "bonds_at_the_saddle": "Si–H 1.97 Å", "log10_prefactor": 12.9}, {"step": "SiH2* → SiH* + H*", "times": "15/14", "rev-vdW-DF2": [-0.46, 0.2, 11.2, 11.6, 11.8], "r²SCAN+rVV10": [-0.52, 0.22, 11.0, 11.4, 11.7], "optB88-vdW": [-0.5, 0.22, 11.1, 11.5, 11.7], "RPBE": [-0.5, 0.22, 11.0, 11.4, 11.7], "bonds_at_the_saddle": "Si–H 2.05 Å", "log10_prefactor": 13.3}, {"step": "SiH* → Si* + H*", "times": "15/14", "rev-vdW-DF2": [-0.17, 0.4, 9.0, 9.7, 10.2], "r²SCAN+rVV10": [-0.24, 0.42, 8.8, 9.5, 10.1], "optB88-vdW": [-0.21, 0.41, 8.9, 9.6, 10.1], "RPBE": [-0.25, 0.41, 8.9, 9.6, 10.2], "bonds_at_the_saddle": "Si–H 2.40 Å", "log10_prefactor": 13.2}, {"step": "cyclo[CCCCHCH]* + H* → cyclo[CCCHCHCH]*", "times": "1/2", "rev-vdW-DF2": [-0.27, 1.11, 0.7, 2.8, 4.3], "r²SCAN+rVV10": [-0.25, 1.17, 0.1, 2.3, 3.8], "optB88-vdW": [-0.2, 1.18, 0.0, 2.2, 3.7], "RPBE": [-0.27, 1.17, 0.2, 2.3, 3.9], "bonds_at_the_saddle": "C–H 1.66 Å", "log10_prefactor": 12.6}, {"step": "cyclo[CCCHCHCH]* + H* → cyclo[CCHCHCHCH]*", "times": "1/2", "rev-vdW-DF2": [-0.13, 1.08, 1.9, 3.9, 5.3], "r²SCAN+rVV10": [-0.09, 1.16, 1.1, 3.2, 4.7], "optB88-vdW": [-0.15, 1.11, 1.6, 3.7, 5.1], "RPBE": [-0.4, 1.15, 1.1, 3.2, 4.7], "bonds_at_the_saddle": "C–H 1.82 Å", "log10_prefactor": 13.4}, {"step": "Cl* + H* → HCl(g)", "times": "6/7", "note": "No minimum was found for HCl*, whose pieces stand for it.", "rev-vdW-DF2": [2.94, 2.94, -15.9, -10.5, -6.7], "r²SCAN+rVV10": [3.12, 3.12, -17.9, -12.1, -8.1], "optB88-vdW": [3.08, 3.08, -17.5, -11.8, -7.8], "RPBE": [2.57, 2.57, -12.0, -7.2, -3.9], "log10_prefactor": 15.3}, {"step": "ScCp2Cl* → ScCpCl* + (Cp)*", "times": "1/2", "values": "as above"}, {"step": "ScCpCl* + cyclo[CCHCHCHCH]* → Sc(cyclo[CCHCHCHCH])CpCl*", "times": "1/2", "values": "as above"}, {"step": "Sc(cyclo[CCHCHCHCH])CpCl* + H* → ScCp2Cl*", "times": "1/2", "values": "as above"}, {"step": "(Cp)* + H* → CpH*", "times": "1/2", "values": "as above"}, {"step": "CpH* → CpH(g)", "times": "1/2", "values": "as above"}]}]}, "competing_reactions": {"fastest_steps_of_each_reactant_and_ligand": {"ScCp2Cl*": [{"step": "ScCp2Cl* → ScCpCl* + (Cp)*", "values": "as above"}, {"step": "ScCp2Cl* → ScCp2* + Cl*", "rev-vdW-DF2": [-0.1, 0.27, 9.8, 10.3, 10.6], "r²SCAN+rVV10": [-0.07, 0.3, 9.6, 10.1, 10.5], "optB88-vdW": [-0.07, 0.26, 9.9, 10.4, 10.7], "RPBE": [-0.18, 0.2, 10.6, 11.0, 11.2], "bonds_at_the_saddle": "Sc–Cl 3.53 Å", "log10_prefactor": 12.7}, {"step": "ScCp2Cl* → Sc(cyclo[CCHCHCHCH])CpCl* + H*", "rev-vdW-DF2": [-0.56, 0.63, 7.9, 8.8, 9.5], "r²SCAN+rVV10": [-0.61, 0.66, 7.6, 8.6, 9.3], "optB88-vdW": [-0.59, 0.66, 7.7, 8.6, 9.3], "RPBE": [-0.43, 0.74, 6.8, 7.9, 8.7], "bonds_at_the_saddle": "C–H 1.62 Å", "log10_prefactor": 14.4}, {"step": "ScCp2Cl* → ScCp2Cl(g)", "rev-vdW-DF2": [2.46, 2.46, -7.5, -3.0, 0.1], "r²SCAN+rVV10": [2.55, 2.55, -8.5, -3.8, -0.6], "optB88-vdW": [2.58, 2.58, -8.8, -4.0, -0.8], "RPBE": [0.65, 0.65, 11.7, 12.9, 13.1], "log10_prefactor": 18.6}], "Si3H8*": [{"step": "Si3H8* → SiH3SiH2* + SiH3*, with no saddle by assumption", "values": "as above"}, {"step": "Si3H8* → SiH3SiH2SiH2* + H*", "rev-vdW-DF2": [-0.3, 0.09, 12.8, 12.9, 13.0], "r²SCAN+rVV10": [-0.28, 0.13, 12.3, 12.5, 12.7], "optB88-vdW": [-0.34, 0.09, 12.8, 12.9, 13.0], "RPBE": [-0.34, 0.09, 12.8, 12.9, 13.0], "bonds_at_the_saddle": "Si–H 2.19 Å", "log10_prefactor": 13.7}, {"step": "Si3H8* → SiH3SiH2* + SiH3*", "rev-vdW-DF2": [-0.55, 0.1, 12.3, 12.6, 12.7], "r²SCAN+rVV10": [-0.57, 0.16, 11.7, 12.1, 12.3], "optB88-vdW": [-0.7, 0.05, 12.8, 13.0, 13.1], "RPBE": [-0.82, 0.07, 12.6, 12.8, 12.9], "bonds_at_the_saddle": "Si–Si 3.32 Å", "log10_prefactor": 13.5}, {"step": "Si3H8* → Si3H8(g)", "rev-vdW-DF2": [2.28, 2.28, -4.9, -0.6, 2.4], "r²SCAN+rVV10": [2.36, 2.36, -5.8, -1.3, 1.8], "optB88-vdW": [2.22, 2.22, -4.3, -0.1, 2.8], "RPBE": [0.95, 0.95, 9.3, 11.1, 12.4], "log10_prefactor": 19.4}], "(Cp)*": [{"step": "(Cp)* → cyclo[CCHCHCHCH]* + H*", "rev-vdW-DF2": [0.44, 1.57, -2.5, 0.2, 2.0], "r²SCAN+rVV10": [0.42, 1.66, -3.5, -0.7, 1.3], "optB88-vdW": [0.38, 1.62, -3.1, -0.3, 1.6], "RPBE": [0.47, 1.72, -4.1, -1.2, 0.8], "bonds_at_the_saddle": "C–H 1.59 Å", "log10_prefactor": 13.9}]}, "the_precursor_alone": {"about": "One dose and purge of the precursor on the clean face at 400 °C, in rev-vdW-DF2's simulation.", "gases_given_off_less_taken_up_per_nm2": {"H2(g)": 3.8, "ScCp2Cl(g)": -1.4}, "left_on_each_nm2": {"cyclo[CCCCHCH]*": 2.3, "ScCl3*": 0.47, "Sc(cyclo[CCHCHCHCH])*": 0.21, "C2*": 0.098, "CHCC*": 0.093, "Sc(cyclo[CCHCHCHCH])(Cp)*": 0.092}, "one_of_its_routes": "ScCp2Cl(g) → 2/3 Sc(cyclo[CCHCHCHCH])* + 1/3 ScCl3* + 4/3 cyclo[CCCCHCH]* + 7/3 H2(g)", "steps": [{"step": "ScCp2Cl(g) → ScCp2Cl*", "values": "as above"}, {"step": "ScCp2Cl* → Sc(cyclo[CCHCHCHCH])CpCl* + H*", "times": "4/3", "values": "as above"}, {"step": "Sc(cyclo[CCHCHCHCH])CpCl* → ScCpCl* + cyclo[CCHCHCHCH]*", "times": "4/3", "note": "Its top is the highest of several saddles.", "rev-vdW-DF2": [0.98, 1.24, 0.2, 2.5, 4.1], "r²SCAN+rVV10": [1.0, 1.41, -1.6, 1.0, 2.8], "optB88-vdW": [0.93, 1.18, 0.8, 3.0, 4.5], "RPBE": [0.63, 0.96, 3.2, 4.9, 6.2], "bonds_at_the_saddle": "Sc–C 3.30 Å", "log10_prefactor": 13.4}, {"step": "ScCpCl* → Sc(Cp)* + Cl*", "times": "2/3", "values": "as above"}, {"step": "ScCpCl* → ScCl* + (Cp)*", "times": "1/3", "rev-vdW-DF2": [1.01, 1.55, -2.9, 0.0, 2.1], "r²SCAN+rVV10": [1.08, 1.61, -3.5, -0.5, 1.6], "optB88-vdW": [0.98, 1.49, -2.2, 0.6, 2.6], "RPBE": [0.96, 1.52, -2.5, 0.3, 2.3], "bonds_at_the_saddle": "Sc–C 3.55 Å", "log10_prefactor": 13.7}, {"step": "ScCpCl* + (Cp)* → ScCp2Cl*", "times": "1/3", "note": "Its top is the highest of several saddles.", "rev-vdW-DF2": [0.01, 0.38, 8.7, 9.4, 9.8], "r²SCAN+rVV10": [0.04, 0.41, 8.3, 9.1, 9.6], "optB88-vdW": [0.04, 0.35, 9.0, 9.6, 10.1], "RPBE": [0.26, 0.52, 7.2, 8.2, 8.8], "bonds_at_the_saddle": "Sc–C 2.54 Å", "log10_prefactor": 12.7}, {"step": "Sc(Cp)* → Sc(cyclo[CCHCHCHCH])* + H*", "times": "2/3", "values": "as above"}, {"step": "cyclo[CCHCHCHCH]* → cyclo[CCCHCHCH]* + H*", "times": "4/3", "values": "as above"}, {"step": "cyclo[CCCHCHCH]* → cyclo[CCCCHCH]* + H*", "times": "4/3", "values": "as above"}, {"step": "ScCl* + Cl* → ScCl2*", "times": "1/3", "note": "Its lowest proposed path had no saddle. Any further barrier is the height of a pose on that path over the lowest one.", "rev-vdW-DF2": [-0.8, 0.13, 11.8, 12.1, 12.4], "r²SCAN+rVV10": [-0.85, 0.13, 11.8, 12.1, 12.3], "optB88-vdW": [-0.8, 0.13, 11.8, 12.1, 12.4], "RPBE": [-0.77, 0.16, 11.4, 11.8, 12.1], "log10_prefactor": 13.3}, {"step": "ScCl2* + Cl* → ScCl3*", "times": "1/3", "rev-vdW-DF2": [-0.64, 0.15, 10.7, 10.9, 11.1], "r²SCAN+rVV10": [-0.55, 0.2, 10.1, 10.5, 10.8], "optB88-vdW": [-0.62, 0.14, 10.8, 11.0, 11.2], "RPBE": [-0.51, 0.22, 9.9, 10.3, 10.6], "bonds_at_the_saddle": "Sc–Cl 3.71 Å", "log10_prefactor": 12.2}, {"step": "2 H* → H2*", "times": "7/3", "rev-vdW-DF2": [0.55, 1.13, 2.1, 4.2, 5.7], "r²SCAN+rVV10": [0.62, 1.21, 1.3, 3.5, 5.1], "optB88-vdW": [0.6, 1.19, 1.5, 3.7, 5.2], "RPBE": [0.55, 1.19, 1.5, 3.7, 5.2], "bonds_at_the_saddle": "H–H 1.36 Å", "log10_prefactor": 14.1}, {"step": "H2* → H2(g)", "times": "7/3", "rev-vdW-DF2": [0.22, 0.22, 11.9, 12.1, 12.3], "r²SCAN+rVV10": [0.24, 0.24, 11.7, 11.9, 12.1], "optB88-vdW": [0.22, 0.22, 11.8, 12.1, 12.2], "RPBE": [0.05, 0.05, 13.0, 13.1, 13.1], "log10_prefactor": 14.0}]}, "by_thermodynamics": {"about": "Each reactant's most favourable overall reaction by itself or with the film, whatever its rate, among the calculated solids and this network's gases, by rev-vdW-DF2's free energy at 300 °C.", "ScCp2Cl": {"reaction": "13/3 ScSi(s) + ScCp2Cl(g) → 1/3 ScCl3(s) + 5 ScH2(s) + 13/3 SiC(s) + 17/3 C(s)", "electronic energy, and free energy at 200, 300 and 400 °C with each gas at 1 bar, in eV": {"rev-vdW-DF2": [-5.73, -4.86, -4.49, -4.12], "r²SCAN+rVV10": [-6.31, -5.44, -5.07, -4.7], "optB88-vdW": [-6.46, -5.58, -5.22, -4.85], "RPBE": [-1.41, -0.53, -0.17, 0.2]}, "agreement": "The functionals agree on the sign at 300 °C, where they differ by up to 5.05 eV, or 135% of its mean size."}, "Si3H8": {"reaction": "Si3H8(g) → 3 Si(s) + 4 H2(g)", "electronic energy, and free energy at 200, 300 and 400 °C with each gas at 1 bar, in eV": {"rev-vdW-DF2": [-0.87, -2.29, -2.55, -2.82], "r²SCAN+rVV10": [-0.72, -2.15, -2.41, -2.68], "optB88-vdW": [-0.78, -2.2, -2.47, -2.74], "RPBE": [-0.21, -1.63, -1.89, -2.16]}, "agreement": "The functionals agree on the sign at 300 °C, where they differ by up to 0.66 eV, or 28% of its mean size."}}, "decomposition_in_the_gas": {"method": "Single points in Gaussian bases in our DFT code, on PBE0-D3(BJ) structures, for the single steps that a search with the learned potential OrbMol-v2 found likeliest. Saddles have transition-state theory's rates, and bonds that break without one a ceiling, from rejoining at every collision. The rates are for 10 Pa of the vapour in 100 Pa of N2, and are forward ones alone, so less is lost where the products rejoin. Surfaces, chains and routes of several steps aren't counted, and can be far faster. Against 5 measured rates of silanes' and aluminium alkyls' eliminations at high pressure, the rates were off by a mean factor of 18.1 in ωB97M-V, 19.8 in PBE0-D3(BJ) and 86.0 in r²SCAN-D4. As free-energy barriers, in ωB97M-V, 8 differences between them of over 0.2 eV (0.68 on average) were 29% off, and 100% had the right sign. So ωB97M-V missed our pass mark (tenfold, with differences under 50% off and 85% right in sign). No transition metal's rate was checked, nor the slowing at low pressure. These rates aren't in the simulation.", "ScCp2Cl": {"fastest_at_400_°C": "ScCp2Cl → ScCpCl + Cp", "log10 of a ceiling on the calculated channels' forward rate per second at 200, 300 and 400 °C": {"ωB97M-V": [-24.9, -15.9, -10.5], "PBE0-D3(BJ)": [-24.1, -15.6, -10.2], "r²SCAN-D4": [-23.8, -15.5, -10.1], "ωB97M(2)": [-27.9, -18.3, -12.4], "CCSD(T)": [-27.6, -18.1, -12.3]}, "notes_on_the_results": {"doubts": ["The splitting of Sc2Cp4Cl2 isn't counted as decomposition. In ωB97M-V, under 0.1% of the formula units in 10 Pa are single ScCp2Cl at 100 °C, and 99.9% at 400 °C. The total lacks their reactions with each other, and the oligomers' own channels."]}}, "Si3H8": {"fastest_at_400_°C": "Si3H8 → SiH3SiH + SiH4", "log10 of a ceiling on the calculated channels' forward rate per second at 200, 300 and 400 °C": {"ωB97M-V": [-6.4, -2.3, 0.6], "PBE0-D3(BJ)": [-8.8, -4.2, -1.2], "r²SCAN-D4": [-8.9, -4.2, -1.1], "ωB97M(2)": [-6.9, -2.7, 0.2], "CCSD(T)": [-7.0, -2.7, 0.2]}}}}, "simulated_growth": {"about": "Simulated every 25 °C. Growth is the metal's atoms a nm² in the last cycle, and counts from 0.15. It's unlimited, as in chemical vapour deposition, if it's over 30 or if a dose of the precursor by itself still deposits over a quarter as much after 200 to 1,900 s of it, on the shared steps, which lack any traps or routes that this cycle's add. That deposit may then still be changing, by tenfold or more. What one reactant deposits otherwise is named at about that share, and etching is a net loss of the metal. Such rates assume an endless supply of gas. Self-limited growth needn't be saturated, since the cycle may clear the residues that stop a reactant by itself. A window is where growth is self-limited, the metal's share of the deposit is within 9 at.% of the film's, the precursor doesn't go on depositing with its residues, and no foreign solid is named. One is named only if it's favoured at the end of every dose (in unlimited growth, of the precursor's), among the elements and the incomplete set of compounds, nearly all binary, that were calculated. The face also has to hold over one atom a nm² of each of its foreign elements, even if only in whole ligands, so a solid may be favoured within a window too. Of several, the one that gains most for each of its atoms is named, though another may be more stable. All four functionals put every checked deposition from a halide, a carbonyl or RuO4 too far uphill, by about half of its enthalpy's mean size, so a lack of growth, or etching, may be false even where they agree.", "doubt": "The precursor's carbon has no sink in the model's main runs, so any that stays shuts the face, and limits the growth by assumption. A lack of deposition by the precursor alone, or a window's upper end, is therefore no sign that it's stable. In the other limit, if its carbon can also become graphite with no barrier, which may be too easy, the precursor alone first goes on depositing at 400 °C in rev-vdW-DF2. Only bare C atoms and chains become graphite, so any other fragments can jam the face, and delay that by over 100 K.", "rev-vdW-DF2": {"outcomes": {"50 to 125 °C": "no growth of ScSi", "150 to 375 °C": "no growth of ScSi, with solid SiC favoured", "400 to 425 °C": "no growth of ScSi, with solid C favoured", "450 °C": "no growth of ScSi, with solid SiC favoured", "475 to 500 °C": "no growth of ScSi, with solid C favoured", "525 to 550 °C": "no growth of ScSi, with solid SiC favoured", "575 °C": "no growth of ScSi, with solid C favoured", "600 to 625 °C": "no growth of ScSi, with solid SiC favoured", "650 °C": "no growth of ScSi, with solid C favoured"}, "°C": [100, 150, 200, 250, 300, 350, 400], "Sc in a cycle": [0, 0, 0, 0, 0.0053, 0, 0], "Si in a cycle": [0, 0, 0, 0, 0.0053, 0, 0], "Sc from the precursor alone, with no sink for its carbon": [0, 0, 0, 0, 0, 0.021, 0], "Sc from the precursor alone, if its residues can form solids, and its carbon graphite, with no barrier": [0, 0, 0, 0, 0, 0.03, 0.17], "C left in broken ligands by its first dose": [9.2, 9.1, 9.5, 9.7, 9.7, 10, 14], "at_400_°C_where_the_cycles_give_no_growth": {"left_on_each_nm2": {"Si*": 17, "cyclo[CCCCHCH]*": 3.1, "C2*": 0.38, "CHCC*": 0.26}, "most_limiting_step": "None was confirmed. Making Si3H8* → SiH3SiHSiH3* + H* ten times faster both ways raises the growth a few cycles later from 8.6e-08 to 2.6e-06, the most of 29 tried that pile up no residue, but that gain fades. Over the last 20 of 200 more cycles the mean growth is 7.8e-09 with that haste, and 3e-09 without. No other step was followed so long."}}, "r²SCAN+rVV10": {"outcomes": {"50 to 150 °C": "no growth of ScSi", "175 to 650 °C": "no growth of ScSi, with solid SiC favoured"}, "°C": [100, 150, 200, 250, 300, 350, 400], "Sc in a cycle": [0, 0, 0, 0, 0, 0, 0], "Si in a cycle": [0, 0, 0, 0, 0, 0, 0], "Sc from the precursor alone, with no sink for its carbon": [0, 0, 0, 0, 0, 0, 0.012], "Sc from the precursor alone, if its residues can form solids, and its carbon graphite, with no barrier": [0, 0, 0, 0, 0, 0, 0.043], "C left in broken ligands by its first dose": [9.5, 9.1, 9.5, 9.7, 9.7, 10, 13], "at_400_°C_where_the_cycles_give_no_growth": {"left_on_each_nm2": {"Si*": 15, "cyclo[CCCCHCH]*": 3.3, "C2*": 0.19, "CHCC*": 0.17}, "most_limiting_step": "None was found within a few cycles, but making CHC* + H* → C2H2* ten times faster both ways helps later. Over the last 20 of 200 more cycles the mean growth is 3.7e-06 with that haste, and 6.7e-08 without. No other step was followed so long."}}, "optB88-vdW": {"outcomes": {"50 to 150 °C": "no growth of ScSi", "175 to 650 °C": "no growth of ScSi, with solid SiC favoured"}, "°C": [100, 150, 200, 250, 300, 350, 400], "Sc in a cycle": [0, 0, 0, 0, 0, 0, 0], "Si in a cycle": [0, 0, 0, 0, 0, 0, 0], "Sc from the precursor alone, with no sink for its carbon": [0, 0, 0, 0, 0, 0.012, 0], "Sc from the precursor alone, if its residues can form solids, and its carbon graphite, with no barrier": [0, 0, 0, 0, 0, 0.031, 0.11], "still_changing_in_the_last_cycle": "300 °C", "C left in broken ligands by its first dose": [9.4, 9.1, 9.5, 9.7, 9.8, 10, 14], "at_400_°C_where_the_cycles_give_no_growth": {"left_on_each_nm2": {"Si*": 16, "cyclo[CCCCHCH]*": 2.8, "C2*": 0.81, "CHCC*": 0.43}, "most_limiting_step": "CHC* + H* → C2H2*, in the dose and purge of Si3H8. Its barrier on the bare face is 0.82 eV. Made ten times faster both ways, it raises the growth a few cycles later from 1.7e-05 to 7.5e-05, the most of 23 tried that pile up no residue. Over the last 20 of 200 more cycles the mean growth is 9.4e-05 with that haste, and 1.6e-05 without."}}, "RPBE": {"outcomes": {"50 to 125 °C": "no growth of ScSi", "150 to 200 °C": "no growth of ScSi, with solid SiC favoured", "225 to 250 °C": "no growth of ScSi, with solid C favoured", "275 to 525 °C": "no growth of ScSi, with solid SiC favoured", "550 to 650 °C": "no growth of ScSi, with solid C favoured"}, "°C": [100, 150, 200, 250, 300, 350, 400], "Sc in a cycle": [0, 0, 0, 0, 0, 0, 0], "Si in a cycle": [0, 0, 0, 0, 0, 0, 0], "Sc from the precursor alone, with no sink for its carbon": [0, 0, 0, 0, 0.0061, 0, 0], "Sc from the precursor alone, if its residues can form solids, and its carbon graphite, with no barrier": [0, 0, 0, 0, 0.011, 0.02, 0.017], "C left in broken ligands by its first dose": [2.7, 0.76, 2.5, 2.6, 2.3, 2.1, 1.8], "at_400_°C_where_the_cycles_give_no_growth": {"left_on_each_nm2": {"Si*": 14, "C2*": 1.9, "Cl*": 0.24}, "most_limiting_step": "The face is still slowly filling with C, of which the doses remove less than they bring."}}, "rev-vdW-DF2, if every adsorbate crowds every other": {"50 to 350 °C": "no growth of ScSi", "375 to 425 °C": "no growth of ScSi, with solid SiC favoured", "450 to 650 °C": "no growth of ScSi"}, "rev-vdW-DF2, if a metal atom can join or leave the film with one halogen, as at a kink": {"50 to 125 °C": "no growth of ScSi", "150 to 475 °C": "no growth of ScSi, with solid SiC favoured", "500 to 525 °C": "no growth of ScSi, with solid C favoured", "550 °C": "no growth of ScSi, with solid SiC favoured", "575 °C": "no growth of ScSi, with solid C favoured", "600 to 625 °C": "no growth of ScSi, with solid SiC favoured", "650 °C": "no growth of ScSi, with solid C favoured"}}, "one_simulated_cycle": {"about": "Cycle 100 of rev-vdW-DF2's simulation at 400 °C, on each nm². Only the largest amounts are given.", "doses": [{"dose": "ScCp2Cl", "gases_given_off_less_taken_up": {}, "left_after_its_purge": {"Si*": 17, "cyclo[CCCCHCH]*": 3.1, "C2*": 0.38, "CHCC*": 0.26}, "change_in_solids": {}}, {"dose": "Si3H8", "gases_given_off_less_taken_up": {}, "left_after_its_purge": {"Si*": 17, "cyclo[CCCCHCH]*": 3.1, "C2*": 0.38, "CHCC*": 0.26}, "change_in_solids": {}}]}, "simulated_window_up_to_400_°C": {"rev-vdW-DF2": "none", "r²SCAN+rVV10": "none", "optB88-vdW": "none", "RPBE": "none", "agreement": "No functional has one.", "rev-vdW-DF2, if every adsorbate crowds every other": "none", "rev-vdW-DF2, if the steps whose tops weren't found have no barrier": "none", "rev-vdW-DF2, if a metal atom can join or leave the film with one halogen, as at a kink": "none"}}